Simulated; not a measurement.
{"material": "amorphous SiO₂/largely crystalline HfO₂ with an oxide layer of 75% Ge and 25% Pm", "family": "dipole layers between amorphous silica and largely crystalline hafnia", "design": {"dopant": "Ge", "codopant": "Pm", "share": 25}, "added_cations_1e14_per_cm2": {"Ge": 5.44, "Pm": 1.81}, "method": "Learned potentials made this structure. NEP89 quenched the two films, and PET-MAD relaxed them, and then, with every mass set to 25 u, melted the middle of the stack at 5000 K, held it at 3200 K for 4.5 ps, cooled it to 1400 K in 9 ps and then to 100 K, and relaxed it. r²SCAN in our DFT code at 500 eV (PAW, Γ point, dipole correction) then relaxed it for up to 12 steps, towards 0.12 eV/Å. Atoms tagged 0 stayed where the potentials put them, and those tagged 2 moved as one body. The undoped stacks' and crystalline oxides' values were calculated beforehand in our DFT code, with the same PAW files. A threshold shift is the vacuum step of a blank, which is the same stack with a layer of HfO₂, less this stack's. The learned potential is poor for open 4f shells, so it melted La in place of Pm, and only the DFT relaxation tells the two apart. There Pm is trivalent, with its 4f electrons held in the core, so their levels are left out of the gap.", "check_against_measurements": "This method missed its check: for six elements, differences between mean shifts were 0.32 V off, where 0.25 was allowed and predicting no change gives 0.44. That supports a large change's direction, and not its size. The other quantities are unchecked. No measured shift was compared for Ge. No measured shift was compared for Pm.", "limits": "There is no silicon channel, gate metal or fixed charge, and the layer was put at the interface by hand. The potentials have no explicit long-range electrostatics. PET-MAD's energies favour large dipoles more than r²SCAN's do, so it probably exaggerates differences between layers. The slab's free faces can set its gap. The melt's height is fixed by an assumed volume for each oxide, which the added thickness mostly repeats.", "note": "This is one small glass. Its step scatters from glass to glass by 0.6 to 1.2 V, depending on the layer, so only the mean of many is a prediction. A state's shares are as our DFT code divides it among the atoms, and another division would give other shares.", "caution": "Some of these results are doubtful; see the notes after them.", "zero_of_the_shifts": "The blank only adds HfO₂ to HfO₂, which should shift nothing, yet its vacuum step lies 0.26 ± 0.05 V from that of the stack with no layer, for an unknown cause. So the zero of these shifts is unsure by about that much, and those from the blank were mostly more negative than the measured ones. This layer's mean shift is negative from the blank and positive from the stack with no layer, so the calculation doesn't show which way it moves a threshold.", "threshold_shift_of_all_cells_V": {"mean": -0.128, "standard_error": 0.075, "cells": 126, "mean_from_the_stack_with_no_layer": 0.147}, "r2SCAN": {"vacuum_step_hafnia_less_silica_eV": -1.117, "slab_gap_eV": 3.881, "highest_filled_state_shares": {"Si": 0.0, "O": 0.95, "Hf": 0.04, "Pm": 0.0, "Ge": 0.01}, "lowest_empty_state_shares": {"Si": 0.01, "O": 0.53, "Hf": 0.28, "Pm": 0.01, "Ge": 0.17}, "threshold_shift_V": -0.276, "largest_force_left_eV_per_angstrom": 0.08, "dopants": {"Ge": {"effective_coordination_number": 4.36, "oxygen_bond_angstrom": 1.79, "share_of_its_oxygens_on_Si": 0.13, "share_of_its_oxygens_on_Hf": 0.83}, "Pm": {"effective_coordination_number": 5.18, "oxygen_bond_angstrom": 2.39, "share_of_its_oxygens_on_Si": 0.23, "share_of_its_oxygens_on_Hf": 0.69}}, "Si_O_Si_bridges": 45, "oxygens_on_one_Si": 6, "O_O_bonds": 0}, "structure_from_the_learned_potentials": {"cell_angstrom": [10.5, 10.5, 29.0], "elements": "Si O O O O O O O O O Si Si O Si O O O O O Si O O Si Si Si O O Si O O O O O Si Si Si Si O O O Si O Si O O Si O Si O O O O O O O Si Si O O Si O Si Si O O Si O O O O O Si Hf Hf O Hf Hf O O O Hf O Hf O O O O O O O O O O O Hf Hf O O O O O O O O O O O Hf O O O Hf O Hf Hf O Hf O O Hf O Hf Hf O O Hf O O Hf O O Hf Hf O Hf O O O Hf O Hf O O Hf O O O O Pm Ge O Pm O O Ge Ge Ge O O O Ge O Ge O O O O", "tags": "01001000000011111010000110011010001111010101011010101011001001100001111011121212221222222221112211222112122112121211121212221112211121211112122111111111111111111111111", "positions_angstrom": [[1.001, 0.464, 6.146], [0.774, 9.18, 9.897], [0.733, 9.462, 5.519], [10.414, 1.648, 5.804], [2.846, 8.633, 11.6], [9.079, 9.995, 8.483], [3.467, 5.588, 7.358], [7.79, 6.24, 5.158], [2.524, 7.428, 5.533], [0.857, 7.606, 7.471], [3.625, 1.691, 6.61], [9.263, 5.832, 5.74], [10.329, 2.422, 12.199], [4.263, 9.37, 11.501], [6.819, 0.67, 11.786], [5.546, 2.567, 12.886], [4.761, 4.94, 10.824], [1.061, 4.887, 7.707], [10.477, 8.956, 14.652], [0.24, 6.236, 8.1], [2.949, 3.075, 7.096], [9.174, 3.035, 7.837], [0.988, 7.881, 5.868], [9.248, 3.547, 11.641], [3.213, 4.484, 10.954], [4.939, 6.402, 5.21], [7.831, 2.153, 5.78], [0.009, 0.962, 11.559], [0.134, 6.411, 9.667], [4.55, 7.909, 7.29], [5.075, 1.786, 10.16], [6.599, 3.22, 7.837], [0.977, 0.293, 7.752], [2.572, 4.368, 7.97], [7.797, 9.908, 11.767], [0.093, 10.355, 8.999], [0.597, 6.128, 11.188], [7.577, 9.111, 10.381], [10.41, 6.859, 5.148], [5.396, 8.56, 12.242], [3.802, 6.824, 6.325], [8.612, 2.889, 10.257], [9.294, 2.764, 6.214], [7.26, 4.758, 9.602], [5.089, 1.95, 5.942], [6.178, 5.651, 10.45], [2.788, 3.975, 9.478], [7.906, 3.385, 8.815], [1.187, 10.471, 12.158], [3.947, 0.714, 7.843], [7.91, 7.264, 14.826], [9.305, 6.053, 7.365], [0.177, 1.148, 9.97], [6.349, 5.993, 7.32], [2.149, 5.69, 11.298], [5.425, 1.443, 11.712], [7.565, 9.588, 8.814], [6.233, 4.165, 5.383], [0.491, 7.602, 11.932], [6.339, 5.727, 5.713], [6.504, 0.295, 8.588], [4.971, 0.533, 9.079], [1.278, 8.954, 11.43], [2.498, 0.951, 5.698], [7.126, 8.416, 7.795], [6.422, 2.822, 6.25], [9.533, 4.225, 5.488], [10.071, 4.952, 11.637], [5.759, 6.982, 9.582], [7.814, 1.776, 14.662], [4.542, 9.722, 9.934], [5.906, 7.376, 8.025], [1.944, 3.526, 19.49], [9.815, 4.841, 18.412], [5.36, 3.705, 18.317], [8.749, 7.04, 23.423], [8.594, 1.324, 16.479], [1.746, 8.295, 21.839], [3.645, 9.885, 20.257], [1.749, 0.32, 22.034], [3.498, 9.707, 22.323], [5.248, 8.295, 21.841], [5.084, 5.615, 19.245], [0.001, 5.891, 23.847], [3.498, 3.084, 23.794], [8.748, 5.568, 22.037], [10.498, 8.33, 23.796], [5.247, 3.044, 21.838], [6.994, 3.083, 23.793], [6.998, 8.333, 23.798], [3.5, 0.644, 23.847], [4.238, 0.398, 12.21], [3.499, 4.616, 20.151], [4.474, 2.558, 15.943], [3.498, 4.455, 22.322], [10.498, 9.705, 22.325], [5.075, 8.54, 17.078], [1.496, 3.243, 14.797], [10.499, 3.082, 23.792], [6.997, 0.643, 23.852], [1.749, 3.045, 21.838], [0.599, 1.852, 19.705], [0.282, 4.41, 20.182], [3.499, 5.893, 23.85], [1.446, 5.105, 17.977], [8.747, 8.295, 21.841], [5.25, 0.319, 22.033], [9.103, 1.389, 20.031], [6.285, 7.26, 19.266], [5.247, 5.569, 22.034], [2.879, 0.296, 15.55], [6.998, 9.706, 22.327], [0.177, 0.958, 16.109], [1.75, 7.04, 23.421], [5.252, 1.184, 20.096], [7.884, 5.116, 17.994], [6.411, 7.288, 13.418], [8.747, 0.319, 22.038], [8.939, 3.152, 19.14], [5.249, 1.79, 23.421], [8.734, 0.458, 18.352], [8.748, 1.791, 23.422], [5.248, 7.04, 23.423], [6.997, 5.894, 23.847], [3.291, 1.825, 19.58], [1.774, 0.241, 19.786], [6.597, 9.878, 20.152], [10.499, 0.643, 23.848], [1.749, 1.792, 23.421], [3.537, 7.238, 19.077], [10.405, 9.942, 20.214], [1.253, 9.575, 16.081], [6.997, 4.456, 22.322], [8.066, 3.773, 12.708], [10.499, 4.456, 22.322], [4.81, 5.631, 17.044], [6.661, 4.633, 20.213], [7.77, 9.007, 13.129], [1.654, 7.063, 18.222], [1.751, 5.57, 22.031], [5.046, 8.779, 19.073], [3.494, 8.334, 23.793], [8.747, 3.044, 21.839], [3.584, 1.187, 17.217], [3.031, 3.295, 11.983], [5.102, 0.394, 18.246], [2.567, 7.612, 16.401], [9.255, 0.018, 11.832], [3.101, 2.086, 13.798], [7.007, 3.058, 13.862], [7.126, 2.693, 17.107], [8.727, 8.472, 19.033], [6.339, 4.303, 14.93], [10.201, 6.749, 19.027], [5.664, 3.754, 16.498], [4.348, 7.203, 16.244], [0.842, 2.663, 16.24], [6.996, 2.012, 19.865], [2.087, 2.607, 17.516], [0.372, 8.53, 17.504], [7.216, 3.583, 18.828], [4.843, 7.047, 14.597], [8.745, 8.781, 14.74], [2.199, 10.276, 17.933], [9.858, 3.36, 16.783], [8.229, 9.899, 15.967], [6.772, 6.114, 11.893]]}, "structure_after_r2SCAN": {"cell_angstrom": [10.5, 10.5, 29.0], "elements": "Si O O O O O O O O O Si Si O Si O O O O O Si O O Si Si Si O O Si O O O O O Si Si Si Si O O O Si O Si O O Si O Si O O O O O O O Si Si O O Si O Si Si O O Si O O O O O Si Hf Hf O Hf Hf O O O Hf O Hf O O O O O O O O O O O Hf Hf O O O O O O O O O O O Hf O O O Hf O Hf Hf O Hf O O Hf O Hf Hf O O Hf O O Hf O O Hf Hf O Hf O O O Hf O Hf O O Hf O O O O Pm Ge O Pm O O Ge Ge Ge O O O Ge O Ge O O O O", "tags": "01001000000011111010000110011010001111010101011010101011001001100001111011121212221222222221112211222112122112121211121212221112211121211112122111111111111111111111111", "positions_angstrom": [[1.001, 0.464, 6.146], [0.695, 9.125, 9.877], [0.733, 9.462, 5.519], [10.414, 1.648, 5.804], [2.732, 8.567, 11.505], [9.079, 9.995, 8.483], [3.467, 5.588, 7.358], [7.79, 6.24, 5.158], [2.524, 7.428, 5.533], [0.857, 7.606, 7.471], [3.625, 1.691, 6.61], [9.263, 5.832, 5.74], [10.18, 2.331, 12.226], [4.147, 9.299, 11.441], [6.647, 0.502, 11.806], [5.395, 2.45, 12.883], [4.689, 4.874, 10.786], [1.061, 4.887, 7.707], [10.164, 8.602, 14.615], [0.24, 6.236, 8.1], [2.949, 3.075, 7.096], [9.174, 3.035, 7.837], [0.988, 7.881, 5.868], [9.141, 3.479, 11.665], [3.147, 4.387, 10.97], [4.939, 6.402, 5.21], [7.831, 2.153, 5.78], [-0.135, 0.872, 11.598], [0.124, 6.354, 9.671], [4.55, 7.909, 7.29], [5.012, 1.732, 10.164], [6.599, 3.22, 7.837], [0.977, 0.293, 7.752], [2.572, 4.368, 7.97], [7.669, 9.775, 11.771], [0.083, 10.341, 8.995], [0.533, 6.037, 11.2], [7.528, 9.042, 10.345], [10.41, 6.859, 5.148], [5.22, 8.454, 12.223], [3.802, 6.824, 6.325], [8.536, 2.836, 10.257], [9.294, 2.764, 6.214], [7.245, 4.75, 9.591], [5.089, 1.95, 5.942], [6.108, 5.592, 10.412], [2.727, 3.935, 9.475], [7.906, 3.385, 8.815], [1.041, 10.364, 12.192], [3.947, 0.714, 7.843], [7.557, 7.023, 14.807], [9.305, 6.053, 7.365], [0.115, 1.086, 10.02], [6.349, 5.993, 7.32], [2.078, 5.584, 11.352], [5.295, 1.343, 11.713], [7.565, 9.588, 8.814], [6.233, 4.165, 5.383], [0.407, 7.519, 11.927], [6.339, 5.727, 5.713], [6.504, 0.295, 8.588], [4.96, 0.498, 9.072], [1.164, 8.875, 11.413], [2.498, 0.951, 5.698], [7.126, 8.416, 7.795], [6.422, 2.822, 6.25], [9.533, 4.225, 5.488], [9.978, 4.877, 11.635], [5.714, 6.944, 9.568], [7.635, 1.579, 14.545], [4.516, 9.67, 9.897], [5.906, 7.376, 8.025], [1.395, 3.139, 19.338], [9.251, 4.455, 18.204], [4.828, 3.279, 18.18], [8.2, 6.616, 23.26], [8.183, 1.021, 16.408], [1.196, 7.871, 21.675], [3.12, 9.472, 20.093], [1.199, -0.104, 21.87], [2.949, 9.283, 22.159], [4.699, 7.871, 21.677], [4.589, 5.195, 19.126], [-0.548, 5.467, 23.683], [2.949, 2.66, 23.63], [8.199, 5.144, 21.874], [9.949, 7.906, 23.632], [4.697, 2.62, 21.674], [6.445, 2.659, 23.63], [6.448, 7.909, 23.635], [2.95, 0.22, 23.684], [4.073, 0.314, 12.169], [2.962, 4.22, 19.997], [4.075, 2.342, 15.728], [2.949, 4.032, 22.159], [9.949, 9.281, 22.162], [4.613, 8.138, 16.936], [1.15, 2.795, 14.618], [9.95, 2.658, 23.628], [6.448, 0.219, 23.688], [1.199, 2.621, 21.674], [0.085, 1.434, 19.515], [-0.296, 4.029, 19.998], [2.95, 5.469, 23.686], [0.894, 4.707, 17.827], [8.198, 7.871, 21.677], [4.701, -0.105, 21.87], [8.583, 0.987, 19.886], [5.767, 6.848, 19.138], [4.698, 5.146, 21.871], [2.527, 0.054, 15.38], [6.448, 9.282, 22.164], [-0.212, 0.599, 16.058], [1.2, 6.616, 23.257], [4.708, 0.792, 19.965], [7.279, 4.64, 17.795], [6.124, 7.097, 13.374], [8.198, -0.105, 21.875], [8.427, 2.695, 18.905], [4.7, 1.367, 23.258], [8.214, -0.002, 18.248], [8.199, 1.367, 23.259], [4.698, 6.617, 23.26], [6.447, 5.47, 23.684], [2.762, 1.439, 19.503], [1.263, -0.173, 19.585], [6.093, 9.442, 20.013], [9.95, 0.219, 23.684], [1.2, 1.368, 23.257], [3.034, 6.828, 18.916], [9.879, 9.531, 20.072], [0.946, 9.293, 15.993], [6.448, 4.032, 22.159], [7.935, 3.692, 12.716], [9.95, 4.032, 22.158], [4.37, 5.235, 16.878], [6.164, 4.208, 20.071], [7.606, 8.76, 13.038], [1.178, 6.664, 18.028], [1.202, 5.146, 21.867], [4.542, 8.372, 18.922], [2.945, 7.91, 23.629], [8.198, 2.621, 21.675], [3.211, 0.945, 17.054], [2.968, 3.18, 11.974], [4.624, 0.028, 18.118], [2.14, 7.19, 16.243], [9.104, -0.059, 11.879], [2.923, 1.881, 13.725], [6.86, 2.924, 13.832], [6.599, 2.249, 16.968], [8.237, 8.144, 19.025], [6.113, 4.101, 14.913], [9.588, 6.385, 18.698], [5.268, 3.51, 16.373], [3.921, 6.808, 16.065], [0.441, 2.302, 16.062], [6.481, 1.586, 19.755], [1.663, 2.289, 17.371], [0.079, 8.301, 17.498], [6.683, 3.126, 18.69], [4.482, 6.709, 14.436], [8.443, 8.508, 14.669], [1.877, 10.021, 17.75], [9.435, 3.004, 16.582], [7.818, 9.657, 15.789], [6.675, 6.014, 11.872]]}, "notes_on_the_results": {"known_limit": "Where our DFT code holds a lanthanide's 4f shell in the core, it uses pslibrary's PAW files with an added f projector. That projector was set by agreement with VASP, so a repeat in VASP isn't wholly independent. "}, "run_times": ["melt and quench of 2 cells with the learned potential PET-MAD, 64 runs (167 atoms): 2,065 to 4,726 s each on 4 vCPUs (AMD EPYC, Intel Xeon).", "r²SCAN relaxation in our DFT code, 127 runs (167 atoms): 105 to 1,175 s each on 16 vCPUs (AMD EPYC, Intel Xeon).", "HSE06 single point in our DFT code, 4 runs (167 atoms): 451 to 855 s each on 16 vCPUs (AMD EPYC)."]}